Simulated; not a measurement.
{"formula": "InAl3As4", "space_group": "P-43m", "property": "a dopant's or impurity's charge states, levels and formation energy", "of": {"defect": "Bi on Al's site"}, "series": ["Guests on Al's site in InAl3As4 (P-43m)", "Bi on Al's site in different crystals"], "results": {"r²SCAN": {"method": {"name": "r²SCAN supercell at one k-point, searched from several starting structures in PBEsol, corrected for its size, and set against HSE06's band edges, with the energies of the states that are stable or nearly so from a larger supercell of 96 atoms", "program": "VASP 6.6.1 for the supercells and the alignment of the band edges, and our DFT code for the host's permittivities, gap in HSE06 and competing phases, with our own scripts for the search, the relaxations and the size correction", "known_error": "As it's run here, against 16 measured levels of s and p elements on a site (12 in Si or Ge), this method was 0.09 eV off on average, or 7% of the gap (34% at worst), where guessing mid-gap is 31% off. That passed our mark. It gave no value for 2 more. The tests of the method as it's run here weren't blind: the calculation, and our rules for which values count, were refined after results on those cases had been seen, though nothing was fitted to them. Formation energies were checked only for 8 interstitial 3d metals in Si, and were 0.43 eV (16%) from measured ones on average, and mostly too low.", "formation_energies": "They are VASP's, all raised by 0.02 eV, which is our DFT code's difference from it on single points at a charge of 0, each with its own elements. That is because VASP's PAW files here are lighter."}, "values": {"host_band_gap_in_HSE06_eV": 2.15, "stable_charges": [2, 1, 0], "transition_levels": [{"charges": "+2/+1", "above_valence_band_eV": 0.37, "below_conduction_band_eV": 1.78}, {"charges": "+1/0", "above_valence_band_eV": 0.92, "below_conduction_band_eV": 1.23}], "formation_energy_with_fermi_level_at_valence_band_top_eV": {"+2": 0.1, "+1": 0.47, "0": 1.39, "-1": 3.64, "-2": 6.06}, "formation_energy_with_fermi_level_in_mid_gap_eV": 1.39, "growth_for_these_energies": {"favours_the_defect": "most", "chemical_potentials_from_elements_at_0_K_eV": {"Bi": 0.0, "Al": -1.2}, "in_equilibrium_with": ["the phases into which the crystal would decompose, in its place", "solid BiAs (structure by analogy)", "solid AlAs from the Materials Project"]}, "unpaired_electrons": {"+2": 0, "+1": 1, "0": 0}, "capture_of_a_carrier": {"charge_before": 1, "captures": "electron", "zero_phonon_line_eV": 1.23, "relaxation_energy_eV": 0.14, "mean_phonon_energy_meV": 32, "huang_rhys_factor": 4.5, "classical_barrier_to_nonradiative_capture_eV": 2.06, "emission_peak_if_radiative_eV": 1.09, "emission_width_at_300_K_eV": 0.22}}, "bader_charges": {"method": "Bader's partition of r²SCAN's density in our DFT code, on VASP's structures and spins, in units of e. They are usually much smaller than formal charges.", "by_the_cell's_charge": {"+2": {"guest": 0.63, "atom_that_it_replaces": 2.09, "nearest_neighbours": [{"element": "As", "count": 4, "mean_charge": -1.18, "in_the_perfect_crystal": -1.78}]}, "+1": {"guest": 0.68, "atom_that_it_replaces": 2.09, "nearest_neighbours": [{"element": "As", "count": 4, "mean_charge": -1.32, "in_the_perfect_crystal": -1.78}]}, "0": {"guest": 0.73, "atom_that_it_replaces": 2.09, "nearest_neighbours": [{"element": "As", "count": 4, "mean_charge": -1.46, "in_the_perfect_crystal": -1.78}]}}}, "second_code": {"method": "Our DFT code repeated the stable states in r²SCAN as single points on VASP's structures and spins, with its own PAW files and its own energies of the elements. It then searched each for a lower electronic state, with the spin free and the atoms held. The structures, the band edges, any change in a larger supercell and any hydrogen-like estimate are taken from the first calculation, so those aren't checked.", "levels_above_valence_band": {"(+2/+1)": {"VASP_eV": 0.37, "dft_eV": 0.38, "difference_as_percent_of_the_gap": 0.7}, "(+1/0)": {"VASP_eV": 0.92, "dft_eV": 0.93, "difference_as_percent_of_the_gap": 0.6}}, "formation_energy_from_the_elements_in_mid_gap": {"VASP_eV": 2.57, "dft_eV": 2.59, "difference_as_percent": 0.7}, "search_by_charge": {"+2": "It found no state more than 0.05 eV lower.", "+1": "It found no state more than 0.05 eV lower.", "0": "It found no state more than 0.05 eV lower."}}, "g0w0": {"method": "Our DFT code ran G₀W₀ from r²SCAN, without spin–orbit coupling, on the host's own cell, with a k-mesh of 3×3×3, and on the defect's closed shells, with the supercell's 48 sites and one k-point. A closed shell's quasiparticle gives the level with the atoms held, and our own code corrects that for the cell's size, taking its charge as a point. VASP's energy of the relaxation that follows is added where an electron leaves, and subtracted where one arrives. A level that takes several electrons at once is the mean of its steps. These levels weren't converged in the cell's size or checked against measurements, and a d or f level can depend strongly on the functional from which G₀W₀ starts.", "host's_gap_eV": 2.34, "levels": {"(+2/+1)": {"r²SCAN's_level_as_percent_of_HSE06's_gap": 17, "G₀W₀'s_level_above_its_valence_band_eV": 0.5, "as_percent_of_its_gap": 21, "steps": [{"from_charge": 2, "to_charge": 1, "G₀W₀'s_level_with_the_atoms_held_eV": 0.63, "r²SCAN's_relaxation_energy_eV": 0.15, "change_in_a_larger_supercell_eV": 0.02}]}, "(+1/0)": {"r²SCAN's_level_as_percent_of_HSE06's_gap": 43, "G₀W₀'s_level_above_its_valence_band_eV": 0.98, "as_percent_of_its_gap": 42, "steps": [{"from_charge": 0, "to_charge": 1, "G₀W₀'s_level_with_the_atoms_held_eV": 0.85, "r²SCAN's_relaxation_energy_eV": 0.11, "change_in_a_larger_supercell_eV": 0.03}]}}}}, "HSE06": {"method": {"name": "HSE06 supercell at one k-point, with the atoms relaxed from where r²SCAN left them after a search in PBEsol, and corrected for its size, with r²SCAN's changes of energy in a larger supercell of 96 atoms", "program": "Our DFT code, after the semilocal runs in VASP 6.6.1, with our own scripts for the search, the relaxations and the size correction", "known_error": "As it's run here, against 18 measured levels of s and p elements on a site (13 in Si or Ge), this method was 0.08 eV off on average, or 9% of the gap (36% at worst), and mostly too high, where guessing mid-gap is 32% off. That passed our mark. The tests of the method as it's run here weren't blind: the calculation, and our rules for which values count, were refined after results on those cases had been seen, though nothing was fitted to them."}, "values": {"host_band_gap_eV": 2.15, "stable_charges": [2, 1, 0], "transition_levels": [{"charges": "+2/+1", "above_valence_band_eV": 0.44, "below_conduction_band_eV": 1.71}, {"charges": "+1/0", "above_valence_band_eV": 0.93, "below_conduction_band_eV": 1.22}], "capture_of_a_carrier": {"charge_before": 1, "captures": "electron", "zero_phonon_line_eV": 1.22, "relaxation_energy_eV": 0.15, "mean_phonon_energy_meV": 32, "huang_rhys_factor": 4.6, "classical_barrier_to_nonradiative_capture_eV": 1.97, "emission_peak_if_radiative_eV": 1.07, "emission_width_at_300_K_eV": 0.22}}}, "DD-RSH-CAM": {"method": {"name": "DD-RSH-CAM supercell at one k-point, with the atoms relaxed from where r²SCAN left them after a search in PBEsol, and corrected for its size, with r²SCAN's changes of energy in a larger supercell of 96 atoms", "program": "Our DFT code, after the semilocal runs in VASP 6.6.1, with our own scripts for the search, the relaxations and the size correction", "known_error": "As it's run here, against 16 measured levels of s and p elements on a site (13 in Si or Ge), this method was 0.10 eV off on average, or 10% of the gap (42% at worst), and mostly too high, where guessing mid-gap is 31% off. That passed our mark. It gave no value for 2 more. The tests of the method as it's run here weren't blind: the calculation, and our rules for which values count, were refined after results on those cases had been seen, though nothing was fitted to them."}, "values": {"host_band_gap_eV": 2.26, "stable_charges": [2, 1, 0], "transition_levels": [{"charges": "+2/+1", "above_valence_band_eV": 0.53, "below_conduction_band_eV": 1.73}, {"charges": "+1/0", "above_valence_band_eV": 1.02, "below_conduction_band_eV": 1.23}], "capture_of_a_carrier": {"charge_before": 1, "captures": "electron", "zero_phonon_line_eV": 1.23, "relaxation_energy_eV": 0.13, "mean_phonon_energy_meV": 33, "huang_rhys_factor": 3.9, "classical_barrier_to_nonradiative_capture_eV": 2.4, "emission_peak_if_radiative_eV": 1.11, "emission_width_at_300_K_eV": 0.2}}}}, "agreement": "The functionals r²SCAN, HSE06 and DD-RSH-CAM agree that this defect can turn positive (a donor level), and that it is stable at a charge of +2, +1 and 0. A level counts here however deep it is, and needn't dope the crystal. Of the levels that can be compared, (+2/+1) differs most: r²SCAN, HSE06 and DD-RSH-CAM put it 17%, 20% and 23% of the way up their gaps, and differ by 6% of the gap. These results aren't independent: the hybrids start from r²SCAN's structures and spins, or from each other's, and try no other charge, and r²SCAN takes HSE06's band edges.", "formation_energy_from_the_elements_in_mid_gap": {"about": "The guest comes from its element at 0 K, and any atom that it replaces returns to its own, so no compound limits their chemical potentials. The Fermi level is in the middle of HSE06's gap, and each method has its own lowest charge there. The elements have r²SCAN's structures and magnetic orders in each method, but for weak moments and moves worth under 0.05 eV, and any change that r²SCAN found in a larger supercell is added in each. Unless it's noted otherwise, the r²SCAN and rev-vdW-DF2 values are VASP's, shifted by our DFT code's difference from it on single points in r²SCAN. The HSE06 value comes from the same code and supercells as its levels, with no dispersion forces. The rev-vdW-DF2 value comes from single points in VASP on r²SCAN's structures and spins, at each charge within 0.5 eV of the lowest in r²SCAN. HSE06's and rev-vdW-DF2's formation energies haven't been checked against measurements.", "r²SCAN": {"program": "VASP, shifted towards our DFT code", "charge": 0, "energy_eV": 2.59}, "HSE06": {"program": "our DFT code", "charge": 0, "energy_eV": 2.66, "by_charge_with_fermi_level_at_valence_band_top_eV": {"+2": 1.29, "+1": 1.73, "0": 2.66}}, "rev-vdW-DF2": {"program": "VASP, shifted towards our DFT code", "charge": 0, "energy_eV": 2.48}, "agreement": {"on_the_sign": "they agree", "spread_eV": 0.18, "spread_as_percent_of_the_mean_size": 7}}, "explaining_quantities": {"about": "These are for the first supercell, and the charges that came out stable, except those whose energy is only an estimate. Each functional relaxes from the last one's structure, and stops once it's predicted to gain under 8 meV more (16 in r²SCAN, after its first step), so distances may be a few hundredths of an Å off its own minimum, or still the last one's. One k-point can split bonds that should be equal, by as much as 6% for a soft centre in a narrow gap, and so a splitting of that size doesn't show a real distortion. A guest's move off its site may be false too. Orbitals are Kohn–Sham ones at the supercell's one k-point, which misses the band edges, and count from that functional's own valence-band top with no correction for the cell's charge, so they aren't transition levels. The nearest atoms needn't all be bonded.", "host_band_edges_on_r²SCAN's_structure_with_the_mean_potentials_aligned": {"r²SCAN": {"valence_band_top_eV": 0.0, "conduction_band_bottom_eV": 1.87}, "HSE06": {"valence_band_top_eV": -0.21, "conduction_band_bottom_eV": 1.94}}, "host_static_permittivity_in_r²SCAN_principal_values": [11.2, 11.2, 11.2], "r²SCAN": {"moments_and_shares": "within VASP's atomic spheres", "nearest_atoms_of_the_replaced_atom_Å": {"As": [2.47, 2.47, 2.47, 2.47]}, "by_charge": {"+2": {"no_atom_moved_in_this_functional": true, "nearest_atoms_Å": {"As": [2.71, 2.71, 2.71, 2.71]}, "guest_off_its_site_Å": 0.01, "largest_move_of_a_host_atom_Å": 0.25, "the_cell's_moment_μB": 0, "highest_filled_orbital": {"eV": -0.58, "percent_on_the_guest": 1}, "lowest_empty_orbital": {"eV": 0.57, "percent_on_the_guest": 18}}, "+1": {"no_atom_moved_in_this_functional": true, "nearest_atoms_Å": {"As": [2.76, 2.76, 2.77, 2.77]}, "guest_off_its_site_Å": 0.01, "largest_move_of_a_host_atom_Å": 0.3, "the_cell's_moment_μB": 1, "moment_on_the_guest_μB": -0.01, "highest_filled_orbital": {"eV": 0.46, "percent_on_the_guest": 17}, "lowest_empty_orbital": {"eV": 0.87, "percent_on_the_guest": 17}}, "0": {"no_atom_moved_in_this_functional": true, "nearest_atoms_Å": {"As": [2.8, 2.81, 2.81, 2.82]}, "guest_off_its_site_Å": 0.01, "largest_move_of_a_host_atom_Å": 0.35, "the_cell's_moment_μB": 0, "highest_filled_orbital": {"eV": 0.77, "percent_on_the_guest": 16}, "lowest_empty_orbital": {"eV": 2.04, "percent_on_the_guest": 26}}}}, "HSE06": {"moments_and_shares": "Hirshfeld's and Voronoi's, in our DFT code", "nearest_atoms_of_the_replaced_atom_Å": {"As": [2.47, 2.47, 2.47, 2.47]}, "by_charge": {"+2": {"nearest_atoms_Å": {"As": [2.68, 2.68, 2.69, 2.69]}, "guest_off_its_site_Å": 0.0, "largest_move_of_a_host_atom_Å": 0.22, "the_cell's_moment_μB": 0, "highest_filled_orbital": {"eV": -0.62, "percent_on_the_guest": 0}, "lowest_empty_orbital": {"eV": 1.04, "percent_on_the_guest": 11}}, "+1": {"nearest_atoms_Å": {"As": [2.75, 2.75, 2.75, 2.75]}, "guest_off_its_site_Å": 0.0, "largest_move_of_a_host_atom_Å": 0.28, "the_cell's_moment_μB": 1, "moment_on_the_guest_μB": 0.04, "highest_filled_orbital": {"eV": 0.58, "percent_on_the_guest": 10}, "lowest_empty_orbital": {"eV": 1.25, "percent_on_the_guest": 10}}, "0": {"nearest_atoms_Å": {"As": [2.79, 2.8, 2.81, 2.81]}, "guest_off_its_site_Å": 0.01, "largest_move_of_a_host_atom_Å": 0.34, "the_cell's_moment_μB": 0, "highest_filled_orbital": {"eV": 0.83, "percent_on_the_guest": 10}, "lowest_empty_orbital": {"eV": 2.33, "percent_on_the_guest": 12}}}}, "DD-RSH-CAM": {"moments_and_shares": "Hirshfeld's and Voronoi's, in our DFT code", "nearest_atoms_of_the_replaced_atom_Å": {"As": [2.47, 2.47, 2.47, 2.47]}, "by_charge": {"+2": {"nearest_atoms_Å": {"As": [2.68, 2.69, 2.69, 2.69]}, "guest_off_its_site_Å": 0.0, "largest_move_of_a_host_atom_Å": 0.22, "the_cell's_moment_μB": 0, "highest_filled_orbital": {"eV": -0.62, "percent_on_the_guest": 0}, "lowest_empty_orbital": {"eV": 1.2, "percent_on_the_guest": 11}}, "+1": {"no_atom_moved_in_this_functional": true, "nearest_atoms_Å": {"As": [2.76, 2.76, 2.77, 2.77]}, "guest_off_its_site_Å": 0.01, "largest_move_of_a_host_atom_Å": 0.3, "the_cell's_moment_μB": 1, "moment_on_the_guest_μB": 0.05, "highest_filled_orbital": {"eV": 0.58, "percent_on_the_guest": 10}, "lowest_empty_orbital": {"eV": 1.39, "percent_on_the_guest": 10}}, "0": {"no_atom_moved_in_this_functional": true, "nearest_atoms_Å": {"As": [2.8, 2.81, 2.81, 2.82]}, "guest_off_its_site_Å": 0.01, "largest_move_of_a_host_atom_Å": 0.35, "the_cell's_moment_μB": 0, "highest_filled_orbital": {"eV": 0.84, "percent_on_the_guest": 10}, "lowest_empty_orbital": {"eV": 2.43, "percent_on_the_guest": 11}}}}}, "structure": {"host": {"relaxed_in": "r²SCAN", "relaxed_by": "our DFT code", "cell": {"a": 5.781}, "sites": [["In", "1a", 0, 0, 0], ["Al", "3c", 0, 0.5, 0.5], ["As", "4e", 0.2605, 0.2605, 0.2605]], "starting_structure": "an ordered model of a disordered alloy, made by putting other elements into a structure from the Materials Project or the Crystallography Open Database and relaxing it with the learned potential PET-OMat"}, "defect_in_r²SCAN": {"supercell_vectors_Å": [[-5.781, -5.781, 5.781], [-5.781, 5.781, 5.781], [-5.781, 0.0, -11.561]], "the_16_nearest_atoms_from_the_guest_by_charge_Å": {"+2": [["As", -1.63, 1.54, -1.53], ["As", 1.63, 1.53, 1.53], ["As", 1.64, -1.52, -1.53], ["As", -1.63, -1.53, 1.54], ["Al", -2.94, -2.92, -0.06], ["Al", 2.95, -2.92, 0.07], ["Al", -2.94, 0.07, 2.94], ["In", -0.06, -2.93, -2.95], ["Al", 2.95, 0.07, -2.94], ["Al", -2.95, -0.04, -2.95], ["In", 0.08, -2.94, 2.96], ["Al", 2.95, -0.04, 2.95], ["Al", -2.95, 2.96, 0.04], ["Al", 2.96, 2.96, -0.04], ["In", 0.05, 2.97, -2.96], ["In", -0.03, 2.97, 2.97]], "+1": [["As", 1.67, -1.56, -1.56], ["As", 1.68, 1.55, 1.55], ["As", -1.68, 1.55, -1.56], ["As", -1.68, -1.57, 1.54], ["Al", -2.95, 0.03, 2.92], ["In", 0.05, -2.94, 2.94], ["Al", 2.95, 0.03, -2.93], ["In", -0.03, 2.95, 2.94], ["Al", 2.95, -2.94, 0.02], ["In", -0.05, -2.94, -2.96], ["In", 0.03, 2.94, -2.96], ["Al", 2.96, -0.02, 2.94], ["Al", -2.96, -2.94, -0.04], ["Al", 2.96, 2.95, -0.03], ["Al", -2.96, 2.95, 0.01], ["Al", -2.96, -0.02, -2.96]], "0": [["As", 1.7, -1.59, -1.56], ["As", -1.7, -1.6, 1.55], ["As", -1.72, 1.56, -1.58], ["As", 1.74, 1.57, 1.57], ["In", -0.01, 2.93, 2.92], ["Al", -2.95, -0.02, 2.91], ["In", 0.01, 2.92, -2.94], ["In", 0.03, -2.95, 2.93], ["Al", 2.96, -0.02, -2.92], ["In", -0.02, -2.94, -2.95], ["Al", -2.96, 2.94, -0.01], ["Al", 2.97, 2.94, -0.01], ["Al", 2.98, -0.01, 2.94], ["Al", -2.97, -0.01, -2.95], ["Al", 2.97, -2.96, 0.0], ["Al", -2.97, -2.97, -0.02]]}}}, "notes": {"on all the methods": ["Charges from +2 to −2 were calculated, in a supercell of 48 atoms whose images lie 10.0 Å apart. There, at one mean-value k-point, away from Γ, VASP relaxed 59 defect structures with PBEsol, and then, with r²SCAN, the best at each charge that the defect held. A relaxation stops, often at its first step in the second functional, once it is predicted to gain under 4 meV more in the first or 8 meV in the second (16 after its first step), and that gain is counted. One that runs out of steps may have up to 50 meV left. The size correction (after Kumagai and Oba) uses a static permittivity of 11.2. Of the structures in PBEsol, 36 began from random distortions, at charges of +2, +1, 0, −1 and −2. Where PBEsol left other forms near the best there, the lowest few were relaxed in r²SCAN too. Last, seven in PBEsol began from the best structure of a nearby charge. That stage found no clearly lower state that is counted.", "Spin–orbit coupling is left out, and could move a level in the 6p shell of Bi by half an eV or more, though hardly one in its 6s shell.", "Only the nearest neighbours are listed, so longer bonds may be left out.", "Every value leaves out spin–orbit coupling, which in r²SCAN narrows the host's gap by 0.10 eV (5%).", "The host was relaxed with its symmetry kept. On a coarser k-mesh that both codes took, VASP's gap with the supercell's PAW files differs from our DFT code's in HSE06 by +0.001 eV (+0.0%), and in DD-RSH-CAM by +0.015 eV (+0.7%).", "DD-RSH-CAM's share of exact exchange comes from the electronic permittivity in r²SCAN, and wasn't made self-consistent. Fitted to the screening in the random-phase approximation on r²SCAN's bands, its inverse range is 1.19 Å⁻¹.", "The search can still miss a lower structure. In 91 settled defects of a random sample, twelve further random starting structures at each charge that they held lowered the least energy at some Fermi level by over 0.1 eV in 11, in r²SCAN's first supercell. The median of those falls was 0.4 eV (17% of the gap), and the largest 1.9 eV. Counting unstable charges too, 27 of 424 states fell by over 0.1 eV. This record's values include no such further random structures.", "To scale any error here, 0.1 eV is 4.6% of this crystal's gap in HSE06. The tests and other runs of ours that the methods' notes cite mostly used earlier builds of the programs."], "on r²SCAN": ["Aligned by the mean electrostatic potential, HSE06's valence-band top lies 0.21 eV below r²SCAN's, and its conduction-band bottom 0.07 eV above r²SCAN's, whose gap is 1.87 eV with the supercell's settings. Unless it is said below, a deep level stays put while those edges move, so its depth changes by that edge's shift.", "With r²SCAN, VASP also relaxed the states that are stable or nearly so in a larger supercell, of 96 atoms whose images lie 14.2 Å apart, and corrected them likewise. That changed their energies by −0.07 eV at +2, −0.05 eV at +1, −0.02 eV at 0, −0.03 eV at −1 and +0.12 eV at −2. The results include those changes, while the structures and the relaxation that follows a capture are the first cell's. Any other charge takes the change of the nearest one that was repeated. Counting from the valence-band top, the first cell alone gave (+2/+1) at 0.35 eV; (+1/0) at 0.89 eV.", "No negative state was found to be stable in the gap (though the crossing (0/−1) lies only 0.10 eV inside the conduction band).", "At a charge of +2, it has 4 As at 2.71 Å, where Al had 4 As at 2.47 Å. At a charge of +1, with one unpaired electron and 77% of the atoms' spin on four As, it has 4 As at 2.77 Å, where Al had 4 As at 2.47 Å. At a charge of 0, it has 4 As at 2.81 Å, where Al had 4 As at 2.47 Å.", "At a charge of −2 it or the atoms near it can rearrange, but the best such structure that was found misses being stable by 0.37 eV where it comes nearest: it has 4 As at 2.78 to 3.28 Å and 1 Al at 3.36 Å, where Al had 4 As at 2.47 Å, and lies 0.9 Å off the site.", "These energies put the crystal 11 meV per atom above its competing phases of other formulas, which is within the functional's error, so it is taken as level with them, which narrows the chemical potentials' range or fixes them.", "At a charge of +1 the defect can capture an electron from the conduction-band bottom, which frees 1.23 eV. The atoms then move, by 1.4 amu^½ Å in mass-weighted distance, and give 0.14 eV to phonons, so the emission peaks at 1.09 eV. Of that relaxation, 0.04 eV is the correction for the cell's size, mostly for the ions' polarisation beyond it. The motion and its forces are only those within the cell. By the forces that set off that motion, the phonons' mean energy is 32 meV, and so the Huang–Rhys factor is 4.5. That makes the band 0.16 eV wide at half its height in the cold, and 0.22 eV at 300 K. The two states' parabolas cross 2.1 eV up, which is the classical barrier to capture without light. Any error in HSE06's gap passes into these energies. Stiff modes rule the phonons' mean energy, so the Huang–Rhys factor is a lower bound. In our tests of an earlier version of this method in GaN, emission peaks were 0.15 to 0.9 eV too low, or 4 to 26% of its gap.", "The chemical potentials rest on energies at 0 K in r²SCAN, by our DFT code, of the elements, the host and any competing phases, each relaxed within its symmetry and searched for lower magnetic states in small cells. Those phases were picked from lists of known and predicted crystals by earlier calculations and learned potentials' estimates, so one may have been missed. Unmeasured cells that seem to be only the host with a little of the guest weren't counted.", "The formation energy depends only on the difference between the two chemical potentials, and other pairs may give the same.", "The potentials depend on a compound of which our lists have no measured structure. If it isn't really so stable, the defect would usually cost less."], "on HSE06": ["Our DFT code then relaxed the perfect cell and five of the defect's structures in HSE06, on the same lattice. The perfect cell's atoms moved by up to 0.01 Å, which gained 0.00 eV, and the defect's structures were given the same moves beforehand. The valence-band top and the gap of 2.15 eV are HSE06's by our DFT code for the crystal's own cell, whose atoms were relaxed likewise, but on a k-mesh and with its symmetry kept. That hardly changed the gap.", "At each structure's end our DFT code searched for a lower electronic state, with the net spin free. The atoms were held in that search, so it can miss a state that is lower only once they have moved. For the states that count it found none more than 0.03 eV lower.", "With r²SCAN, VASP also relaxed the states that are stable or nearly so in a larger supercell, of 96 atoms whose images lie 14.2 Å apart, and corrected them likewise. That changed their energies by −0.07 eV at +2, −0.05 eV at +1, −0.02 eV at 0, −0.03 eV at −1 and +0.12 eV at −2. HSE06 wasn't run in that cell, and its energies at those charges are given the same changes. Any other charge takes the change of the nearest one that was repeated.", "As the Fermi level rises through the gap, the defect's charge goes from +2 to +1, then 0. (+2/+1) lies 0.44 eV above the valence-band top and 1.71 eV below the conduction-band bottom. (+1/0) lies 0.93 eV above the valence-band top and 1.22 eV below the conduction-band bottom. No negative state was found to be stable in the gap (though the crossing (0/−1) lies only 0.08 eV inside the conduction band).", "Counting from the valence-band top, the study from r²SCAN's energies, in the same gap, has (+2/+1) at 0.37 eV; (+1/0) at 0.92 eV.", "At a charge of +2, it has 4 As at 2.68 Å, where Al had 4 As at 2.47 Å. At a charge of +1, with one unpaired electron and 64% of the atoms' spin on four As, it has 4 As at 2.75 Å, where Al had 4 As at 2.47 Å. At a charge of 0, it has 4 As at 2.80 Å, where Al had 4 As at 2.47 Å.", "At a charge of −2 it can rearrange, but the best such structure that was found misses being stable by 0.30 eV where it comes nearest: it has 4 As at 2.76 to 3.25 Å and 1 Al at 3.34 Å, where Al had 4 As at 2.47 Å, and lies 0.9 Å off the site.", "The defect's own relaxation in HSE06 gained 0.01 eV at +2, 0.00 eV at +1, 0.00 eV at 0, 0.01 eV at −1 and 0.01 eV at −2.", "At a charge of +1 the defect can capture an electron from the conduction-band bottom, which frees 1.22 eV. The atoms then move, by 1.4 amu^½ Å in mass-weighted distance, and give 0.15 eV to phonons, so the emission peaks at 1.07 eV. Of that relaxation, 0.04 eV is the correction for the cell's size, mostly for the ions' polarisation beyond it. The motion and its forces are only those within the cell. By the forces that set off that motion, the phonons' mean energy is 32 meV, and so the Huang–Rhys factor is 4.6. That makes the band 0.16 eV wide at half its height in the cold, and 0.22 eV at 300 K. The two states' parabolas cross 2.0 eV up, which is the classical barrier to capture without light. Any error in HSE06's gap passes into these energies. Stiff modes rule the phonons' mean energy, so the Huang–Rhys factor is a lower bound. This hybrid's light, as it's calculated here, wasn't checked against measurement."], "on DD-RSH-CAM": ["Our DFT code then relaxed the perfect cell and five of the defect's structures in DD-RSH-CAM, on the same lattice. The perfect cell's atoms hardly moved. The valence-band top and the gap of 2.26 eV are DD-RSH-CAM's by our DFT code for the crystal's own cell, whose atoms were relaxed likewise, but on a k-mesh and with its symmetry kept. That hardly changed the gap. DD-RSH-CAM's share of exact exchange falls from 100% at short range to 11% at long range, which is the inverse of the crystal's electronic permittivity, and is half way between at 0.4 Å.", "At each structure's end our DFT code searched for a lower electronic state, with the net spin free. The atoms were held in that search, so it can miss a state that is lower only once they have moved. For the states that count it found none more than 0.03 eV lower.", "With r²SCAN, VASP also relaxed the states that are stable or nearly so in a larger supercell, of 96 atoms whose images lie 14.2 Å apart, and corrected them likewise. That changed their energies by −0.07 eV at +2, −0.05 eV at +1, −0.02 eV at 0, −0.03 eV at −1 and +0.12 eV at −2. DD-RSH-CAM wasn't run in that cell, and its energies at those charges are given the same changes. Any other charge takes the change of the nearest one that was repeated.", "As the Fermi level rises through the gap, the defect's charge goes from +2 to +1, then 0. (+2/+1) lies 0.53 eV above the valence-band top and 1.73 eV below the conduction-band bottom. (+1/0) lies 1.02 eV above the valence-band top and 1.23 eV below the conduction-band bottom. No negative state was found to be stable in the gap (though the crossing (0/−1) lies only 0.01 eV inside the conduction band).", "Counting from the valence-band top, the study from r²SCAN's energies, in HSE06's gap of 2.2 eV, has (+2/+1) at 0.37 eV; (+1/0) at 0.92 eV. That puts (+2/+1) 1.78 eV and (+1/0) 1.23 eV below HSE06's conduction-band bottom.", "At a charge of +2, it has 4 As at 2.69 Å, where Al had 4 As at 2.47 Å. At a charge of +1, with one unpaired electron and 64% of the atoms' spin on four As, it has 4 As at 2.77 Å, where Al had 4 As at 2.47 Å. At a charge of 0, it has 4 As at 2.81 Å, where Al had 4 As at 2.47 Å.", "At a charge of −2 it can rearrange, but the best such structure that was found misses being stable by 0.16 eV where it comes nearest: it has 4 As at 2.77 to 3.23 Å and 1 Al at 3.35 Å, where Al had 4 As at 2.47 Å, and lies 0.8 Å off the site.", "The defect's own relaxation in DD-RSH-CAM gained 0.01 eV at +2, 0.00 eV at +1, 0.00 eV at 0, 0.01 eV at −1 and 0.01 eV at −2.", "At a charge of +1 the defect can capture an electron from the conduction-band bottom, which frees 1.23 eV. The atoms then move, by 1.4 amu^½ Å in mass-weighted distance, and give 0.13 eV to phonons, so the emission peaks at 1.11 eV. Of that relaxation, 0.04 eV is the correction for the cell's size, mostly for the ions' polarisation beyond it. The motion and its forces are only those within the cell. By the forces that set off that motion, the phonons' mean energy is 33 meV, and so the Huang–Rhys factor is 3.9. That makes the band 0.15 eV wide at half its height in the cold, and 0.20 eV at 300 K. The two states' parabolas cross 2.4 eV up, which is the classical barrier to capture without light. Any error in DD-RSH-CAM's gap passes into these energies. Stiff modes rule the phonons' mean energy, so the Huang–Rhys factor is a lower bound. This hybrid's light, as it's calculated here, wasn't checked against measurement."]}, "run_times": ["HSE06 single point, with a search for lower states, in our DFT code, 2 runs (48 atoms): 112 to 124 s each on 8 vCPUs (AMD EPYC, Intel Xeon).", "HSE06 relaxation, with a search for lower states, in our DFT code, 6 runs (48 atoms): 80 to 397 s each on 8 vCPUs (AMD EPYC, Intel Xeon).", "HSE06 band edges of the host in our DFT code, 2 runs (8 atoms): 7 to 12 s each on 16 vCPUs (AMD EPYC).", "HSE06 relaxation of the host's own cell in our DFT code (8 atoms): 13 s on 8 vCPUs (AMD EPYC).", "DD-RSH-CAM single point, with a search for lower states, in our DFT code, 2 runs (48 atoms): 121 to 136 s each on 8 vCPUs (AMD EPYC, Intel Xeon).", "DD-RSH-CAM relaxation, with a search for lower states, in our DFT code, 6 runs (48 atoms): 56 to 826 s each on 8 vCPUs (AMD EPYC, Intel Xeon).", "DD-RSH-CAM band edges of the host in our DFT code, 2 runs (8 atoms): 8 to 15 s each on 16 vCPUs (AMD EPYC).", "DD-RSH-CAM relaxation of the host's own cell in our DFT code (8 atoms): 19 s on 8 vCPUs (AMD EPYC).", "HSE06 single point of a reference in our DFT code, 2 runs (1 to 2 atoms): 11 to 16 s each on 8 vCPUs (AMD EPYC).", "r²SCAN single point, with a search for lower states, in our DFT code, 4 runs (48 atoms): 32 to 277 s each on 8 vCPUs (AMD EPYC, Intel Xeon).", "r²SCAN single point of a reference in our DFT code, 2 runs (1 to 2 atoms): 2 to 3 s each on 8 vCPUs (AMD EPYC).", "G₀W₀ of the host in our DFT code (8 atoms): 47 s on 16 vCPUs (Intel Xeon).", "G₀W₀ of a doped supercell in our DFT code, 2 runs (48 atoms): 49 to 51 s each on 16 vCPUs (AMD EPYC)."]}